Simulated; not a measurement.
{"material": "amorphous Al₄₁Hf₃₅Ba₂₄ oxide", "family": "amorphous high-κ oxides", "design": {"base": "Al", "second": "Hf", "second_percent": 35, "third": "Ba", "third_percent": 24, "fourth": null, "fourth_percent": 0, "nitrogen": 0}, "nominal_atomic_percent": {"Al": 16.05, "Ba": 9.39, "Hf": 13.7, "O": 60.86}, "method": "One cell of this glass, which learned potentials quenched from the melt and DFT then relaxed. One cell's values scatter about the glass's. Springs kept the hot anions from pairing. So fast a quench leaves more disorder than a real glass has, and the composition may really crystallise or unmix. VASP then calculated the cells in r²SCAN+rVV10 at one k-point, without spin. A cell counts as relaxed if no force is over 0.15 eV/Å. A learned potential proposes how the ions follow a strain or a field, and directions in which it slides are pinned. That can leave one cell's modulus a fifth too high. The moduli are Voigt's averages, an upper bound. Neighbours are counted within 1.32 times the cation's usual distance to its three nearest anions, and their means are over the cations. The mean bond length averages each kind of bond's median. The formation energy is from the elements' crystals and molecules, whose runs had their own cutoff and k-meshes, with no correction. The electrons' responses are plain r²SCAN's. The spectrum is of independent electrons on a finer mesh, with the empty bands raised by HSE06's shift. Tauc's line is fitted where α is 30,000 to 200,000 per cm, and no gap is given where it ends well below the cells' lowest transitions. The index is at 633 nm, from ε∞ in a finite field, with that spectrum's dispersion.", "check_against_measurements": {"summary": "Against measurements on dense films and bulk glasses of oxides and oxynitrides, this method's mean error, and its root-mean-square error in a change, were: density 1% low and 5% (45 cases); Young's modulus 18% low and 21% (29 cases); index 1% high and 3% (34 cases); dielectric constant κ 3% low and 37% (76 cases); Tauc gap 13% low and 23% (31 cases, and 1 with no value). Over amorphous materials of all sorts, they were 1% high and 2% for 50 bond lengths, and 1% high and 13% for 53 coordination numbers. No formation energy or thermal conductivity was compared.", "properties": {"density": {"bar": "met", "least_change_taken_as_resolved": "12%"}, "Young's modulus": {"bar": "missed, with an error in a change of 21% (23% among films), against a bar of 11% and 64% for predicting no change", "least_change_taken_as_resolved": "26%"}, "refractive index": {"bar": "missed, with an error in a change of 4.1% among films, against a bar of 3.5% and 19% for predicting no change", "least_change_taken_as_resolved": "7%"}, "dielectric constant κ": {"bar": "missed, with an error in a change of 37% (45% among films), against a bar of 15% and 90% for predicting no change", "least_change_taken_as_resolved": "57%"}, "Tauc gap": {"bar": "missed, with an error in a change of 23%, against a bar of 9% and 39% for predicting no change", "least_change_taken_as_resolved": "26%"}, "mean bond length": {"bar": "missed, with an error in a change of 2.7% among films, against a bar of 2% and 22% for predicting no change", "least_change_taken_as_resolved": "4%"}, "mean coordination number": {"bar": "missed, with an error in a change of 13% (15% among films), against a bar of 10% and 69% for predicting no change", "least_change_taken_as_resolved": "17%"}}}, "atoms_in_the_cell": {"Al": 16, "Ba": 10, "Hf": 14, "O": 62}, "density_g_per_cm3": 5.874, "youngs_modulus_gpa": 78.03, "mean_coordination": 5.575, "mean_bond_length_angstrom": 2.208, "formation_energy_ev_per_atom": -3.421, "static_dielectric_constant": 12.325, "refractive_index": 1.818, "tauc_gap_ev": 5.724, "bulk_modulus_gpa": 78.568, "shear_modulus_gpa": 29.236, "electronic_dielectric_constant": 3.229, "hse06_gap_between_levels_at_gamma_ev": 5.213, "failures": [], "structure_from_the_learned_potential": {"cubic_cell_side_angstrom": 11.469, "positions_angstrom": {"Al": [[3.049, 2.661, 5.667], [5.628, 8.711, 11.171], [10.064, 4.593, 3.907], [4.878, 8.989, 4.394], [1.712, 9.287, 3.792], [4.88, 3.428, 3.553], [5.679, 6.346, 2.065], [0.139, 6.362, 2.247], [0.49, 1.318, 10.377], [1.258, 3.033, 8.021], [9.679, 10.559, 5.807], [2.906, 5.267, 2.674], [7.437, 5.435, 4.245], [9.819, 0.065, 0.722], [10.41, 1.895, 5.972], [6.388, 3.518, 11.414]], "Ba": [[8.072, 1.354, 3.733], [3.052, 3.912, 11.288], [11.072, 6.124, 10.008], [3.325, 0.019, 7.769], [7.329, 8.222, 7.18], [5.554, 3.637, 7.617], [3.601, 7.484, 8.633], [9.513, 4.652, 7.289], [7.711, 9.005, 2.36], [0.816, 1.586, 3.206]], "Hf": [[4.73, 6.215, 5.193], [1.576, 5.407, 5.838], [4.322, 0.244, 3.454], [9.178, 2.289, 10.391], [9.873, 10.323, 9.307], [2.342, 7.399, 0.66], [0.282, 8.825, 7.221], [6.446, 0.35, 10.642], [8.397, 5.036, 1.497], [10.573, 7.455, 4.753], [7.574, 0.728, 7.497], [3.114, 10.674, 11.433], [7.035, 6.282, 10.289], [11.378, 9.266, 1.56]], "O": [[8.3, 0.631, 0.119], [3.095, 1.117, 4.789], [5.918, 4.577, 10.043], [9.754, 10.706, 2.223], [6.411, 10.155, 0.306], [0.636, 8.966, 5.154], [6.257, 7.407, 0.668], [6.287, 4.823, 1.115], [7.922, 10.664, 8.957], [8.131, 3.322, 0.351], [10.372, 0.443, 4.959], [10.468, 3.099, 4.672], [5.288, 7.565, 3.481], [0.145, 7.325, 0.679], [10.31, 5.034, 2.16], [5.575, 1.991, 11.374], [1.218, 2.796, 9.79], [1.707, 3.594, 5.099], [10.547, 8.491, 8.854], [10.591, 10.552, 7.347], [9.44, 8.818, 5.618], [5.729, 1.071, 7.246], [9.171, 5.912, 4.878], [4.513, 3.554, 5.278], [1.49, 7.907, 2.679], [6.623, 5.695, 5.826], [1.986, 9.236, 7.925], [2.919, 2.567, 7.44], [0.912, 10.489, 2.806], [8.264, 4.019, 3.468], [10.916, 1.479, 0.42], [8.683, 6.209, 11.41], [2.924, 5.988, 4.253], [6.061, 7.966, 9.609], [0.903, 4.697, 7.619], [3.885, 8.701, 11.322], [0.137, 2.035, 7.169], [10.36, 7.875, 2.813], [5.818, 10.401, 3.859], [0.08, 6.883, 6.553], [4.622, 11.076, 10.037], [0.168, 5.736, 4.123], [7.518, 1.839, 9.334], [3.461, 3.606, 2.527], [1.614, 9.381, 0.402], [9.892, 3.843, 9.605], [8.0, 6.226, 8.617], [3.437, 5.794, 6.723], [5.562, 1.827, 3.305], [8.716, 2.136, 6.609], [3.904, 6.266, 1.568], [1.521, 5.401, 1.627], [7.553, 6.439, 2.747], [3.501, 0.144, 1.666], [10.381, 10.102, 11.274], [1.832, 0.231, 10.356], [4.947, 8.149, 5.961], [2.294, 6.337, 10.484], [3.34, 9.802, 4.153], [5.618, 5.058, 3.551], [10.447, 0.805, 9.516], [7.982, 10.953, 6.007]]}}, "structure_relaxed_by_dft": {"cubic_cell_side_angstrom": 11.44, "positions_angstrom": {"Al": [[3.062, 2.663, 5.668], [5.622, 8.712, 11.159], [10.045, 4.575, 3.889], [4.867, 8.97, 4.41], [1.706, 9.277, 3.79], [4.868, 3.411, 3.538], [5.674, 6.335, 2.071], [0.132, 6.353, 2.233], [0.487, 1.318, 10.345], [1.252, 3.024, 8.002], [9.634, 10.515, 5.761], [2.898, 5.253, 2.66], [7.423, 5.408, 4.234], [9.782, 0.069, 0.72], [10.379, 1.88, 5.96], [6.37, 3.507, 11.384]], "Ba": [[8.065, 1.324, 3.673], [3.08, 3.916, 11.224], [11.07, 6.09, 9.979], [3.31, 0.023, 7.744], [7.314, 8.195, 7.172], [5.577, 3.656, 7.613], [3.627, 7.471, 8.611], [9.483, 4.65, 7.256], [7.695, 8.977, 2.398], [0.831, 1.59, 3.221]], "Hf": [[4.719, 6.187, 5.182], [1.574, 5.39, 5.829], [4.321, 0.237, 3.45], [9.157, 2.279, 10.353], [9.82, 10.285, 9.283], [2.34, 7.386, 0.66], [0.278, 8.803, 7.218], [6.433, 0.339, 10.606], [8.382, 5.019, 1.488], [10.553, 7.436, 4.738], [7.535, 0.725, 7.463], [3.104, 10.641, 11.4], [6.997, 6.274, 10.29], [11.345, 9.252, 1.549]], "O": [[8.269, 0.645, 0.124], [3.108, 1.122, 4.79], [5.859, 4.578, 10.031], [9.724, 10.686, 2.225], [6.412, 10.14, 0.34], [0.614, 8.965, 5.148], [6.246, 7.398, 0.678], [6.28, 4.823, 1.103], [7.864, 10.641, 8.946], [8.114, 3.324, 0.328], [10.341, 0.436, 4.942], [10.451, 3.089, 4.67], [5.285, 7.544, 3.498], [0.149, 7.314, 0.665], [10.297, 5.01, 2.144], [5.554, 1.986, 11.33], [1.207, 2.803, 9.769], [1.71, 3.578, 5.096], [10.494, 8.45, 8.832], [10.521, 10.5, 7.315], [9.356, 8.784, 5.535], [5.687, 1.074, 7.211], [9.152, 5.888, 4.858], [4.514, 3.566, 5.266], [1.495, 7.9, 2.675], [6.614, 5.664, 5.816], [1.976, 9.208, 7.944], [2.922, 2.582, 7.438], [0.912, 10.474, 2.797], [8.251, 3.997, 3.447], [10.875, 1.483, 0.409], [8.673, 6.206, 11.379], [2.919, 5.97, 4.242], [6.061, 7.971, 9.598], [0.879, 4.681, 7.597], [3.881, 8.68, 11.32], [0.145, 2.005, 7.154], [10.345, 7.837, 2.79], [5.813, 10.371, 3.856], [0.08, 6.872, 6.534], [4.622, 11.006, 10.003], [0.174, 5.72, 4.107], [7.491, 1.839, 9.294], [3.445, 3.591, 2.52], [1.6, 9.364, 0.387], [9.873, 3.832, 9.564], [7.926, 6.172, 8.593], [3.429, 5.77, 6.723], [5.56, 1.818, 3.291], [8.692, 2.133, 6.6], [3.906, 6.255, 1.571], [1.523, 5.409, 1.611], [7.536, 6.421, 2.739], [3.494, 0.134, 1.662], [10.341, 10.074, 11.246], [1.834, 0.238, 10.319], [4.93, 8.125, 5.974], [2.31, 6.322, 10.446], [3.331, 9.786, 4.169], [5.609, 5.042, 3.532], [10.421, 0.781, 9.483], [7.944, 10.924, 5.974]]}}, "run_times": ["melt and quench on the learned potential PET-MAD-S 1.6 (with VASP's single points, to correct its pressure), 6 runs (97 to 102 atoms): 4,627 to 5,818 s each on 4 vCPUs (AMD EPYC).", "r²SCAN+rVV10 relaxation in VASP, 6 runs (97 to 102 atoms): 192 to 704 s each on 16 vCPUs (AMD EPYC, Intel Xeon).", "r²SCAN response to a field in VASP, 4 runs (97 to 102 atoms): 839 to 1,440 s each on 16 vCPUs (AMD EPYC, Intel Xeon).", "r²SCAN+rVV10 force constants in VASP, 4 runs (97 to 102 atoms): 273 to 765 s each on 16 vCPUs (AMD EPYC).", "r²SCAN+rVV10 elastic constants in VASP, 6 runs (97 to 102 atoms): 668 to 1,399 s each on 16 vCPUs (AMD EPYC, Intel Xeon).", "HSE06 levels in VASP, 4 runs (97 to 102 atoms): 159 to 359 s each on 16 vCPUs (AMD EPYC).", "r²SCAN optical spectrum in VASP, 4 runs (97 to 102 atoms): 380 to 1,371 s each on 16 vCPUs (AMD EPYC, Intel Xeon)."]}